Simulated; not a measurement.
{"molecule": "Ge(NHMe)(NEtMe)", "what": "The cross section and rate for the ionisation of (ethylmethylamido)(methylamido)germanium by electrons, with its polarisability, in the gas", "formula": "C4H12GeN2", "ligands": {"NHMe": "methylamido", "NEtMe": "ethylmethylamido"}, "about": "Each species is calculated as one molecule in vacuum, in its lowest form found. Molecules are chosen to fill series, and some have never been made.", "series": ["The ions of M(NHMe)(NEtMe), in the gas"], "method": {"structure": "The lowest form found of the neutral, a singlet, from starts that the learned potential OrbMol-v2 proposed. It was relaxed in ωB97X-D3(BJ), in PySCF.", "cross_section": "The binary-encounter-Bethe (BEB) model of Kim and Rudd (Phys. Rev. A 50, 3954), a formula with no fitted constant, on the binding and kinetic energies of Hartree–Fock orbitals from PySCF 2.15.1. Those are in def2-TZVP. The level with the largest share (79%) of the orbital that ωB97X-D3(BJ)'s ion lacks is moved to ωB97M-V's vertical ionisation energy, as is any that lies above that, and the others keep Hartree–Fock's energies, which are often too deep. The rates depend strongly on those levels, so they're rougher than the peak. It's the total over all the ions that a collision gives, but leaves out excitation followed by autoionisation. Orbitals of like energies are listed together. Atoms beyond Ne have that basis uncontracted, and SBKJC core potentials, after Huo and Kim (Chem. Phys. Lett. 319, 576). Ionisation from those cores is left out.", "on_G₀W₀'s_levels": "The same sum, on ωB97X-D3(BJ)'s orbitals in that basis, with their binding energies from PySCF's G₀W₀ (density-fitted, by analytic continuation), and with no level moved. Each estimates a band of the photoelectron spectrum, without spin–orbit coupling, though beyond about 20 eV a real band often breaks up into satellites. Levels that DFT puts deeper than 40 eV only keep DFT's energies, and are marked so. A level's make-up is Löwdin's, in the free atoms' orbitals.", "dipole_and_polarisability": "ωB97M-V without its VV10 term, in PySCF, with all electrons in x2c-TZVPPall and diffuse functions. The polarisability is the electronic part alone, from the dipole in small static fields."}, "checks_against_measurements": ["On 13 measured peak cross sections of main-group molecules (etchants, CO2 and halides of Si, Ga, Ge and Sn), BEB on Hartree–Fock's levels is off by a mean of 1.54 Å² (20.6%), and it misses the limits that were set beforehand (20% in values, 50% in their differences, and 85% of those with the right sign). Its mean signed error is -9.8%, and its largest is 3.71 Å². Its differences between related molecules are 38% off, and 10 of the 11 that are clearly not zero have the right sign. On those 13, BEB on G₀W₀'s levels is off by 22.7%, and misses the limits too. On 7 more (alcohols, oxides of nitrogen and C2H2), which are too few to judge, the two are off by 12.5% and 20.6%, or 16.1% and 19.5% with a rough value for SiMe4.", "The rates, and the cross sections away from the peak, aren't checked.", "On 240 measured photoelectron bands up to 20 eV, of 50 small closed-shell molecules with no metal (matched in order), G₀W₀ is off by a mean of 0.24 eV (1.6%) and at most 1.0 eV, which passes the limit of 3% that was set beforehand. On 58 measured first bands of closed shells, many with heavy atoms, G₀W₀ is off by a mean of 0.15 eV (1.3%) and at most 0.5 eV, which passes the limit of 3% that was set beforehand. Radicals' aren't checked.", "On 16 measured polarisabilities (of hydrides, halides, three metallocenes and OsO4), ωB97M-V is off by a mean of 0.31 Å³ (3.6%), which passes the limit of 6% that was set beforehand, as do its trends. It had no case like this one, so this counts as unchecked."], "vertical_ionisation_energy_eV": {"ωB97M-V": 7.93, "PBE0-D3(BJ)": 7.68, "r²SCAN-D4": 7.52, "B2GP-PLYP-D3(BJ)": 7.9, "CCSD(T)": 7.96}, "Hartree–Fock_orbitals_[binding_eV,kinetic_eV,electrons]": [[9.1, 38.1, 2, "moved to the ionisation energy"], [9.2, 25.5, 2], [10.4, 35.9, 2], [12.5, 36.4, 2], [13.2, 32.8, 2], [13.9, 30.4, 2], [14.3, 29.4, 2], [14.8, 31.4, 4], [15.8, 26.9, 2], [15.8, 32.4, 2], [16.1, 28.8, 2], [16.9, 29.7, 2], [17.9, 28.7, 2], [18.7, 27.6, 2], [22.0, 34.7, 2], [24.0, 38.3, 2], [24.5, 36.1, 2], [27.3, 36.9, 2], [31.3, 47.3, 2], [32.4, 45.1, 2], [305.8, 436.0, 8], [422.7, 601.9, 4]], "BEB_cross_section_Å²": {"8 eV": 0.0128, "10 eV": 0.578, "12 eV": 1.54, "15 eV": 3.25, "20 eV": 7.26, "30 eV": 13.2, "50 eV": 18.1, "70 eV": 19.1, "100 eV": 18.5, "200 eV": 14.5, "500 eV": 8.45, "1000 eV": 5.1}, "its_peak": {"eV": 72, "Å²": 19.1}, "BEB_rate_coefficient_for_Maxwellian_electrons_m³_per_s": {"kT = 2 eV": {"value": 8e-16, "with_the_methods'_highest_and_lowest_ionisation_energies": [7.9e-16, 9.4e-16]}, "kT = 3 eV": {"value": 5.1e-15, "with_the_methods'_highest_and_lowest_ionisation_energies": [5.1e-15, 5.6e-15]}, "kT = 5 eV": {"value": 2.8e-14, "with_the_methods'_highest_and_lowest_ionisation_energies": [2.8e-14, 3e-14]}, "kT = 10 eV": {"value": 1.4e-13, "with_the_methods'_highest_and_lowest_ionisation_energies": [1.4e-13, 1.4e-13]}}, "on_G₀W₀'s_levels": {"G₀W₀_levels_[binding_eV,kinetic_eV,electrons,make-up]": [[8.2, 43.9, 2, "78% N 2p"], [9.0, 23.6, 2, "40% Ge 4p, 33% Ge 4s"], [9.4, 35.4, 2, "62% N 2p"], [11.7, 37.5, 2, "34% N 2p, 28% C 2p"], [12.5, 33.2, 2, "47% C 2p, 38% H 1s"], [13.1, 30.9, 2, "55% C 2p, 34% H 1s"], [13.5, 29.7, 2, "56% C 2p, 32% H 1s"], [13.9, 32.2, 4, "54% C 2p, 29% H 1s"], [14.8, 28.1, 4, "55% C 2p, 26% H 1s"], [14.8, 33.0, 2, "44% C 2p, 26% N 2p"], [15.6, 30.7, 2, "52% C 2p, 23% N 2p"], [16.5, 29.2, 2, "39% C 2p, 30% N 2p"], [17.1, 28.1, 2, "37% N 2p, 23% C 2p"], [19.6, 35.0, 2, "28% H 1s, 23% C 2s"], [21.4, 39.4, 2, "33% H 1s, 33% C 2s"], [21.8, 36.9, 2, "36% C 2s, 30% H 1s"], [23.9, 37.9, 2, "53% C 2s, 26% H 1s"], [26.7, 47.9, 2, "48% N 2s"], [27.5, 45.5, 2, "43% N 2s, 26% C 2s"], [279.9, 435.5, 8, "99% C 1s", "DFT's"], [391.6, 601.4, 4, "100% N 1s", "DFT's"]], "BEB_cross_section_Å²": {"10 eV": 0.611, "12 eV": 1.68, "15 eV": 3.85, "20 eV": 8.55, "30 eV": 15.2, "50 eV": 20.3, "70 eV": 21.2, "100 eV": 20.4, "200 eV": 15.9, "500 eV": 9.17, "1000 eV": 5.52}, "its_peak": {"eV": 70, "Å²": 21.2}, "BEB_rate_coefficient_for_Maxwellian_electrons_m³_per_s": {"kT = 2 eV": 8.7e-16, "kT = 3 eV": 5.8e-15, "kT = 5 eV": 3.3e-14, "kT = 10 eV": 1.6e-13}, "agreement": "Its first level, at 8.18 eV, is 3% above ωB97M-V's vertical ionisation energy. Its peak is 11% above that on Hartree–Fock's levels, and its rate at kT = 3 eV is 14% above theirs."}, "in_ωB97M-V": {"dipole_moment_D": 1.27, "mean_polarisability_Å³": 15.4}, "atoms_in_ωB97X-D3(BJ)_Å": "Ge 0.000 0.000 0.000; C -0.253 1.463 -2.472; N 0.594 0.674 -1.594; H -1.251 1.571 -2.019; H -0.392 0.990 -3.461; H 0.145 2.480 -2.636; H 1.532 0.546 -1.941; C 3.767 0.009 0.101; C 2.739 -1.080 -0.214; N 1.493 -0.932 0.520; C 1.506 -1.520 1.847; H 4.704 -0.155 -0.456; H 4.011 0.024 1.175; H 3.372 1.002 -0.167; H 2.525 -1.091 -1.295; H 3.169 -2.074 0.011; H 2.283 -1.076 2.497; H 0.534 -1.360 2.341; H 1.689 -2.610 1.805", "run_times": ["ωB97X-D3(BJ) relaxations of a neutral species, with its vibrations, and its single points in four functionals and with spin–orbit coupling, and its ions at that structure, its Hartree–Fock orbitals and its dipole in small fields, in PySCF (19 atoms): 791 s on 8 vCPUs (AMD EPYC).", "ωB97X-D3(BJ) single points of a neutral and its cation, with the neutral's Hartree–Fock orbitals and G0W0 levels, in PySCF (19 atoms): 168 s on 8 vCPUs (AMD EPYC)."]}